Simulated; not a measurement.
{"formula": "CaPu(PO4)2", "space_group": "C2/m", "property": "magnetic ground state among collinear orders", "method": {"name": "r²SCAN", "program": "dft", "known_error": "On compounds of Ce, Yb and the actinides in our tests, it told rightly whether a magnet has a net moment or is an antiferromagnet in 29 of 41, and gave moments to 30 of 43 that have no magnetic order."}, "notes": ["The moments are spins alone, and a site's is that within a sphere whose radius is about 0.4 of its atom's shortest bond.", "A partly filled 5f shell has several states in r²SCAN, and a calculation can end in one that is up to 0.1 eV per atom above the lowest, with another gap and another ranking of the magnetic orders.", "The moments on plutonium are the spins alone, without the orbital moment, which opposes the spin and is usually as large or larger. The real moments on plutonium, and their order, may be quite different, or they may vanish.", "r²SCAN puts the filled 5f levels of plutonium too high and the empty ones too low, so the real gap may be much wider than r²SCAN's, as it was by 1.5 to 2 eV in our tests of three dioxides."], "caution": "Some of these results are doubtful; see the notes after them.", "values": {"magnetic_order": "ferromagnetic", "kind_of_order_is_decided_in_this_method": false, "net_moment_μB_per_formula_unit": 4.0, "magnetisation_T": 0.29, "site_moments_μB": {"Pu": 3.56}, "list_of_orders": [{"order": "spins opposed in none of the Pu–Pu pairs at 4.78 Å and all at 7.63 Å", "energy_meV_per_magnetic_atom": -177}, {"order": "spins opposed in half of the Pu–Pu pairs at 4.78 Å and none at 7.63 Å", "energy_meV_per_magnetic_atom": -176}, {"order": "spins opposed in half of the Pu–Pu pairs at 4.78 Å and all at 7.63 Å", "energy_meV_per_magnetic_atom": -176}, {"order": "spins opposed in all of the Pu–Pu pairs at 4.78 Å and none at 7.63 Å", "energy_meV_per_magnetic_atom": -175}, {"order": "parallel spins", "energy_meV_per_magnetic_atom": 0}]}, "structure": {"cell": {"a": 7.931, "b": 5.336, "c": 7.631, "beta": 89.8}, "sites": [["Ca", "2a", 0, 0, 0], ["Pu", "2c", 0, 0, 0.5], ["P", "4i", 0.3755, 0, 0.7486], ["O", "4i", 0.27, 0, 0.5771], ["O", "4i", 0.2801, 0, 0.9178], ["O", "8j", 0.0132, 0.26, 0.2634]], "relaxed_in": "r²SCAN", "starting_structure": "a calculated one from the Open Quantum Materials Database"}, "ground_state": {"method": "r²SCAN", "program": "dft", "energy_above_hull_meV_per_atom": 67}, "notes_on_the_results": {"notes": ["By their coarse meshes of k-points, the list's energies can be several meV off.", "The crystal lies 67 meV per atom above another structure of this formula, one from Alexandria in space group I-4m2.", "The magnetic order is undecided, since the states that were compared may fill their orbitals differently. The values are for the one that ends lowest.", "This is the lowest state found from six collinear starts. The list's distances and energies, per Pu, are from rougher runs with fewer k-points, on the structure relaxed from parallel spins. With the two compared states relaxed and with the full k-points, the best other state lies 173 meV per Pu higher. The list leaves out further states, from −175 up.", "Started afresh as the opposed orders were, parallel spins lie at −177 meV per Pu too, with another filling of the orbitals. So the differences from parallel spins in the list aren't couplings of the spins, and the order is in doubt.", "Its bands and formation energy have no values with spin–orbit coupling, since the further runs for that didn't find the crystal's gap again, even without the coupling.", "The sizes of their spin moments in μB with the coupling, and in brackets without it, are: Pu 3.41 (3.60), net 3.85 (4.00) per formula unit."]}}